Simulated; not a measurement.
{"formula": "Ba2YTaO6", "space_group": "I4/m", "property": "point defect", "of": {"defect": "K on Ba's site"}, "method": {"name": "DD-RSH-CAM supercell at one k-point, with the atoms held where r²SCAN left them after a search in PBEsol, and corrected for its size", "program": "VASP 6.6.1, with our DFT code for the band gap and the permittivities, and pydefect 0.10.1 for the correction", "known_error": "Four deep acceptors' levels were 0.4 to 1.2 eV deeper than measured."}, "notes": ["Charges from +1 to −1 were calculated, in a supercell of 60 atoms whose images lie 10.3 Å apart. There, at one mean-value k-point, away from Γ, VASP relaxed nine defect structures with PBEsol, and then, with r²SCAN, the best at each charge that the defect held. A relaxation stops, often at its first step in the second functional, once it is predicted to gain under 4 meV more in the first or 8 meV in the second, and that gain is counted. One that runs out of steps may have up to 50 meV left. The size correction (after Kumagai and Oba) uses a static permittivity of 34 to 36 by axis.", "This K has no valence electron left to give once the defect's charge is −1, so at +1 the further holes are on the host's atoms. Only the nearest neighbours are listed, so longer bonds may be left out.", "The remaining notes are on the crystal's structure and ground state.", "In a wide-gap oxide of Ti, V, Nb, Ta, Mo or W, the gap in r²SCAN is typically 0 to 15% below the measured edge of absorption, by our tests."], "caution": "Some of these results are doubtful; see the notes after them.", "structure": {"cell": {"a": 5.965, "c": 8.48}, "sites": [["Ba", "4d", 0, 0.5, 0.25], ["Y", "2a", 0, 0, 0], ["Ta", "2b", 0, 0, 0.5], ["O", "4e", 0, 0, 0.2645], ["O", "8h", 0.2394, 0.29, 0]], "relaxed_in": "r²SCAN", "starting_structure": "a calculated one from the Materials Project"}, "values": {"host_band_gap_eV": 6.32, "stable_charges": [1, -1], "further_charges_may_be_stable": true, "transition_levels": [{"charges": "+1/-1", "above_valence_band_eV": 1.4, "below_conduction_band_eV": 4.92}]}, "ground_state": {"method": "r²SCAN", "program": "our DFT code", "energy_above_hull_meV_per_atom": 0, "magnetic_order": "none"}, "notes_on_the_results": {"notes": ["VASP then ran DD-RSH-CAM on three of the defect's structures and on the perfect cell, with the atoms held. Those are the states that were stable in r²SCAN or might become so, and the hybrid hasn't tested any other charge. The valence-band top is the perfect cell's highest level, moved by r²SCAN's step from its k-point to the true top, and the gap of 6.3 eV is DD-RSH-CAM's by our DFT code. These values leave out spin–orbit coupling, which narrows the ground state's gap by 0.07 eV. DD-RSH-CAM's share of exact exchange falls from 100% at short range to 24% at long range, which is the inverse of the crystal's electronic permittivity, and is half way between at 0.3 Å. Where a band edge is made of d levels whose shell isn't full, DD-RSH-CAM's gap can be far too wide: by 1 to 3 eV in the monoxides from MnO to NiO (Liu et al., 2020, J. Phys.: Condens. Matter 32, 015502). In our tests it is 0.7 eV too wide in TiO₂, whose shell is empty, and in LiCoO₂, whose cobalt has no moment, it is 6.5 eV where HSE06 gives 4.2.", "As the Fermi level rises through the gap, the defect's charge goes from +1 to −1. (+1/−1) lies 1.40 eV above the valence-band top and 4.92 eV below the conduction-band bottom. It takes more than one electron at once, but there the charge 0 lies 0.04 eV higher, so near that a negative U isn't shown.", "Counting from the valence-band top, the study from r²SCAN's energies, in HSE06's gap of 5.1 eV, has (+1/0) unsettled at 0.23 eV; (0/−1) at 0.71 eV. That puts (0/−1) 4.36 eV below HSE06's conduction-band bottom. That study's energy at a charge of 0 isn't plain r²SCAN's, whose self-interaction tends to spread a carrier. The trapped hole's energy is taken from its orbital, as calculated in the same structure without that carrier.", "At a charge of −1, it has 12 O at 2.96 to 3.16 Å, where Ba had 12 O at 2.85 to 3.15 Å. At a charge of +1, it has 12 O at 2.67 to 3.29 Å, where Ba had 12 O at 2.85 to 3.15 Å, and 2 O atoms have moved 0.7 to 0.8 Å off their sites, and two O have formed a bond of 1.52 Å.", "At a charge of +1, DD-RSH-CAM leaves a force of 1.1 eV/Å, net of any in the perfect cell, on an atom, so that state might gain up to some tenths of an eV by relaxing. With self-interaction taken out, the study in r²SCAN traps a hole 0.71 eV from the valence-band top, at a charge of 0. Methods can differ by half an eV or more on such a carrier, even on one structure."]}, "run_times": {"this_property": ["Our DFT code, r²SCAN DFPT permittivity and Born charges with their ground state (10 atoms, 4×4×4 k-mesh, further k-points of its own for the field's response): 5 s on 16 vCPUs (AMD EPYC).", "Our DFT code, RPA@r²SCAN dielectric matrix at one q-point with its ground state (10 atoms, 4 k-points, 629 empty bands, 150 eV screening cutoff): 13 s on 16 vCPUs (Intel Xeon).", "Our DFT code, DD-RSH-CAM single point (10 atoms, 4×4×4 k-mesh): 28 s on 16 vCPUs (Intel Xeon).", "Our DFT code, DD-RSH-CAM's screened stand-in single point with band energies (10 atoms, 4×4×4 k-mesh, bands at 2 k-points): 34 s on 16 vCPUs (Intel Xeon).", "Our DFT code, HSE06 single point with band energies (10 atoms, 4×4×4 k-mesh, bands at 2 k-points): 33 s on 16 vCPUs (Intel Xeon).", "Our DFT code, r²SCAN single point with band energies (10 atoms, 5×5×5 k-mesh, bands at 4 k-points): 14 s on 4 vCPUs (Intel Xeon).", "Our DFT code, r²SCAN DFPT Γ-point phonons, permittivity and Born charges with their ground state (10 atoms, 4×4×4 k-mesh, further k-points of its own for the field's response): 20 s on 16 vCPUs (AMD EPYC).", "pydefect, finite-size charge corrections, 19 runs: 2 to 4 s each on 4 vCPUs (AMD EPYC), summing to 46 s.", "Its runs, timed or not, include those on the perfect crystal, and the semilocal search for the defect's structures."]}}